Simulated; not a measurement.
{"formula": "Rb2BrClF8", "space_group": "Immm", "property": "refractive index and optical absorption", "method": {"name": "r²SCAN by independent particles, moved to HSE06's gap, without excitons, local fields, phonons or spin–orbit coupling", "program": "dft", "known_error": "In our tests on 54 crystals with direct gaps over 1.2 eV, it missed the refractive index measured below the gap by 3% on average, while Abbe numbers were about a quarter too high, and absorption near the edge was often only half the measured."}, "notes": ["Local fields, which are strong in a molecule or a molecular ion, would lower the index most along its bonds, and can halve the birefringence.", "The onsets rest on HSE06's gap, which is too narrow in such halides, and leave out excitons, which lower a real edge and so take back part of that error. In our tests on five, that gap lay from 1.5 eV under the measured edge of absorption to 0.3 above it.", "Coordinates of k are in the reciprocal axes of the conventional cell.", "The remaining notes are on the crystal's structure and ground state.", "The gap of a halide in r²SCAN is typically 25 to 35% too narrow, by our tests."], "values": {"refractive_index_at_long_wavelengths": 1.65, "electronic_permittivity": 2.72, "refractive_index_at_589_nm": 1.68, "refractive_index_at_589_nm_by_polarisation": {"along a": 1.4, "along b": 1.79, "along c": 1.81}, "birefringence_at_long_wavelengths": 0.379, "birefringence_at_589_nm": 0.41, "abbe_number": 34, "onset_of_direct_absorption_at_1_per_μm_eV": 5.76, "onset_above_band_gap_eV": 0.68, "onset_of_direct_absorption_at_10_per_μm_eV": 6.46, "direct_absorption_at_589_nm_per_μm": 0, "efficiency_of_an_ideal_solar_cell_0.5_μm_thick_by_direct_absorption_percent": 0.0}, "structure": {"cell": {"a": 5.308, "b": 6.594, "c": 11.707}, "sites": [["Rb", "4i", 0, 0, 0.2857], ["Br", "2b", 0, 0.5, 0.5], ["Cl", "2d", 0.5, 0, 0.5], ["F", "4h", 0, 0.2117, 0.5], ["F", "4j", 0.5, 0, 0.1643], ["F", "8l", 0, 0.3073, 0.1111]], "relaxed_in": "r²SCAN", "starting_structure": "a calculated one, made by putting other elements into a structure from the Materials Project or the Crystallography Open Database and relaxing it with the learned potential PET-OMat"}, "ground_state": {"method": "r²SCAN", "program": "dft", "energy_above_hull_meV_per_atom": 22, "magnetic_order": "none"}, "notes_on_the_results": {"notes": ["Every transition is moved up by 1.37 eV, which makes the least direct gap 5.08 eV, as in HSE06. That is also its band gap.", "The transition across r²SCAN's least direct gap, at the zone-boundary point k = (0, 0, 1), is forbidden or nearly so: its Kane energy 2|p|²/m is under 0.01 eV. The first transition at that point whose mean Kane energy is 1 eV or more lies 1.46 eV higher.", "Direct absorption that is under 1 per μm, but can still matter in a thick piece, begins at the least direct gap of 5.08 eV.", "Some polarisation reaches 1 per μm at 5.25 eV, and each has done so by 6.03 eV. But they don't all reach it at once until 7.30 eV. By axis, it is first reached at 5.25 eV along a, 5.35 eV along b and 6.02 eV along c.", "Up to 12 eV, the mean ε₂, smoothed by 0.1 eV, has peaks of 9.7 at 6.7 eV and 9.6 at 9.0 eV."]}, "run_times": {"this_property": ["HSE06 single point with band energies (12 atoms, 32 k-points, bands at 5 k-points): 11 s on 16 vCPUs (Intel Xeon Platinum 8488C).", "r²SCAN single point with independent-particle optics (12 atoms, 96 k-points, 48-point k-mesh for the optics, 86 bands, k·p interpolation between the k-points): 41 s on 4 vCPUs (Intel Xeon).", "r²SCAN single point with independent-particle optics (12 atoms, 96 k-points, 1 k-point for the optics, 24 empty bands): 16 s on 4 vCPUs (Intel Xeon).", "Together these used 6.7 vCPU-minutes."]}}